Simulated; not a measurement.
{"what": "The passage of one Nb atom through monolayer 1H-MoTe₂ with two Te vacancies, one in each face and as close as they can be.", "series": ["Metals through monolayer 1H-MoTe₂ with two Te vacancies, one in each face and as close as they can be (the metal changes)", "Nb through openings in monolayer 1H-MoTe₂ (the opening changes)", "Nb through sheets with two chalcogen vacancies, one in each face and as close as they can be (the sheet changes)"], "method": "Plane-wave PAW DFT in our DFT code, with a smooth cutoff about 450 eV, Gaussian smearing of 0.01 eV, a dipole correction and a search for lower electronic states at each minimum and top. Structures, and every value that names no other method, are from r²SCAN+rVV10 on Γ alone, at its own lattice constant. The values of HSE06+rVV10, rev-vdW-DF2, RPBE are single points at those structures, and not their own minima or saddles. HSE06's rVV10 has our DFT code's own fitted damping. RPBE has no dispersion. Each value under energies includes the change that r²SCAN+rVV10 gave on a Γ-centred 3×3 k-mesh. The periodic cell is neutral, with one guest, and the sheet free-standing, with no substrate, metal film or field. Energies are static, with no zero-point or thermal terms, and with collinear spin and no spin–orbit coupling.", "search": "The learned potential PET-MAD-S 1.6 proposed the structures: it dropped the atom on up to ten spots of each face (or of one, where they're alike) and put it at 16 random places in the sheet, all within 2.6 Å of the defect's middle, and relaxed 14 ways through, of which 3 had their minima relaxed in DFT. The minima and tops given here were then relaxed in r²SCAN+rVV10, with every atom free and the cell fixed, the tops by a climbing elastic band. The atom was also dropped into the widest channel in r²SCAN+rVV10 itself. The path is the lowest over all those hops, which may be joined through copies by symmetry. Hops that looked far lower than the highest weren't climbed. No path was tried on which the atom stays behind in place of one of the sheet's, so a lower route may exist. The landings and the path were chosen on the coarser k-mesh. In choosing the deepest minimum, one more within 0.15 eV of the lowest was also compared on the finer one.", "lab_check": "The barriers are unchecked, as we found no measured one for a metal's passage through a known opening. Against related measurements, mostly on supported sheets or bulk crystals, r²SCAN+rVV10 missed two of our marks. Taking a top under the free atom's energy plus 0.3 eV as passable, it gave 4 of 5 reported outcomes (3 of them inferred with DFT's help), but not the only one that was blocked, Au at bilayer silica. For K on graphene it gave a binding 46% (0.46 eV) stronger, and a height just over 7% lower, than those on graphite, against marks of 25% and 7%. It met our marks on 6 bond lengths in graphene's holes (1.2% off on average; 4 are EXAFS fits of N-doped carbon powders) and on adatoms' sites and magnetism (5 of 6 right, but not Co's site).", "known_errors": "The search can miss a lower path or minimum. A second one, with other random starts and twice the effort, moved 5 of 58 random cases' barriers by over 0.1 eV: one down by 0.4 eV (53%), and four up by 8 to 14%. Another learned potential led DFT to a barrier over 0.1 eV lower in 2 of 27 (by 4 to 5%), and to such a deeper minimum in 1 of 28 (by 7% of its binding). Cells about twice as large moved 10 barriers by 0.05 eV on average (1.5% of their mean, but 45% of the smallest), and their binding energies by up to 7%, though the cases that depend most on the k-mesh weren't among them. In 4 cases VASP, on the same structures, differed by up to 0.02 eV in the barrier (at most 8%) and up to 0.13 eV in the binding energy (29% of that one).", "definitions": "A minimum counts if the guest has pulled none of the sheet's atoms from its place and lies within 3.4 Å of the defect's axis, or else only where no other was found. A landing is the lowest such one that an atom dropped from that side relaxed into, which can lie within the sheet, or at which the proposed paths stopped at over 2.3 Å from the middle on that side, if the way from there has the same top. A barrier is the path's top over that landing, so it leaves out the energy to get away again afterwards. The binding energy is the free atom's and the empty sheet's, less that of the deepest minimum that counts, which needn't lie on the path. A height is over the sheet's middle plane, as that lies about the atom. The solid metal is bcc Nb.", "empty_sheet": {"cell": "Mo21Te40", "unstrained_lattice_constant_A": 3.54, "faces_are_alike": true, "widest_straight_channel_radius_to_the_nuclei_A": 1.87, "cell_moment_muB": {"r²SCAN+rVV10": 0.0, "HSE06+rVV10": 0.0, "rev-vdW-DF2": 0.0, "RPBE": 0.0}, "highest_filled_and_lowest_empty_level_from_the_upper_vacuum_eV": {"r²SCAN+rVV10": [-5.1, -4.03], "HSE06+rVV10": [-5.35, -3.89]}, "about": "This is the lowest form that was found from starts near the plain cut. One whose atoms have hopped to other sites could be lower.", "largest_move_as_the_opening_relaxed_A": 0.45}, "free_atom_moment_muB": {"r²SCAN+rVV10": 5.0, "HSE06+rVV10": 5.0, "rev-vdW-DF2": 5.0, "RPBE": 5.0}, "outcome": "In r²SCAN+rVV10 the opening holds the atom 3.6 eV more tightly than the perfect sheet does, so getting away costs more than passing.", "energies": {"barrier_from_above_eV": {"r²SCAN+rVV10": 0.9, "HSE06+rVV10": 0.94, "rev-vdW-DF2": 0.89, "RPBE": 0.9}, "binding_energy_eV": {"r²SCAN+rVV10": 5.81, "HSE06+rVV10": 6.22, "rev-vdW-DF2": 6.28, "RPBE": 5.26}, "top_over_the_free_atom_eV": {"r²SCAN+rVV10": -4.91, "HSE06+rVV10": -5.28, "rev-vdW-DF2": -5.39, "RPBE": -4.36}, "deepest_minimum_over_the_solid_metal_eV": {"r²SCAN+rVV10": 0.95}, "top_over_the_solid_metal_eV": {"r²SCAN+rVV10": 1.85}, "deepest_minimum_over_an_adatom_on_the_perfect_sheet_eV": {"r²SCAN+rVV10": -3.65, "HSE06+rVV10": -3.91, "rev-vdW-DF2": -3.88, "RPBE": -3.56}, "top_over_an_adatom_on_the_perfect_sheet_eV": {"r²SCAN+rVV10": -2.75, "HSE06+rVV10": -2.97, "rev-vdW-DF2": -3.0, "RPBE": -2.66}}, "agreement": {"barrier_from_above": "The 4 functionals span 0.05 eV (6% of r²SCAN+rVV10's value), and agree on the sign.", "binding_energy": "The 4 functionals span 1.02 eV (18% of r²SCAN+rVV10's value), and agree on the sign.", "top_over_the_free_atom": "The 4 functionals span 1.03 eV (21% of r²SCAN+rVV10's value), and agree on the sign."}, "rates": {"about": "log₁₀ of the passages a second of an atom at the upper landing, by Arrhenius's law with an assumed, and not calculated, attempt frequency of 10¹³ per second. It leaves out getting away on the far side, and the atom's leaving by easier ways.", "at_100_C": {"r²SCAN+rVV10": 0.8, "HSE06+rVV10": 0.3, "rev-vdW-DF2": 1.0, "RPBE": 0.8, "spread_in_decades": 0.7}, "at_400_C": {"r²SCAN+rVV10": 6.3, "HSE06+rVV10": 6.0, "rev-vdW-DF2": 6.3, "RPBE": 6.3, "spread_in_decades": 0.4}}, "landing_from_above": {"height_A": 1.69, "nearest_neighbours_A": {"Mo": [2.5, 2.51, 2.51]}, "guest_hirshfeld_moment_muB": 0.03, "guest_bader_charge_e": 0.66, "sheet_bonds_opened": ["Mo–Mo from 2.76 to 3.42 Å"], "largest_move_of_a_sheet_atom_A": 0.33, "cell_moment_muB": {"r²SCAN+rVV10": 1.0, "HSE06+rVV10": 1.0, "rev-vdW-DF2": 1.0, "RPBE": 1.0}, "highest_filled_and_lowest_empty_level_from_the_upper_vacuum_eV": {"r²SCAN+rVV10": [-4.57, -4.0], "HSE06+rVV10": [-4.97, -3.87]}}, "top_of_the_path": {"height_A": 1.5, "nearest_neighbours_A": {"Mo": [2.44, 2.5, 3.35, 3.36], "Te": [2.76, 2.93, 3.04]}, "guest_hirshfeld_moment_muB": 0.02, "guest_bader_charge_e": 0.85, "sheet_bonds_opened": ["Mo–Te from 2.76 to 4.26 Å", "Mo–Mo from 2.76 to 3.51 Å"], "largest_move_of_a_sheet_atom_A": 0.93, "cell_moment_muB": {"r²SCAN+rVV10": 1.0, "HSE06+rVV10": 1.0, "rev-vdW-DF2": 1.0, "RPBE": 1.0}, "highest_filled_and_lowest_empty_level_from_the_upper_vacuum_eV": {"r²SCAN+rVV10": [-4.8, -4.47], "HSE06+rVV10": [-5.08, -4.34]}, "energy_of_bending_the_sheet_alone_eV": 3.07}, "path": {"about": "From above to below, in r²SCAN+rVV10, without the finer mesh. Energies count from the landing from above, and the images' include the smearing's entropy.", "steps": [{"minimum_eV": 0.0, "height_A": 1.69, "nearest_neighbours_A": {"Mo": [2.5, 2.51, 2.51]}}, {"hop": "climbed", "top_eV": 0.85, "images_height_A": [1.69, 1.86, 1.5, 1.12, 1.03], "images_eV": [0.0, 0.65, 0.85, 0.61, 0.3], "images_cell_moment_muB": [1.0, 1.0, 1.0, 1.0, 1.0]}, {"minimum_eV": 0.3, "height_A": 1.03, "nearest_neighbours_A": {"Mo": [2.49, 2.61, 3.09, 3.3], "Te": [2.79, 2.87, 2.88, 2.89]}}, {"hop": "climbed", "top_eV": 0.46, "images_height_A": [1.03, 1.01, 0.53, 0.32, -0.01], "images_eV": [0.3, 0.36, 0.46, 0.33, 0.34], "images_cell_moment_muB": [1.0, 1.0, 1.0, 1.0, 1.0]}, {"minimum_eV": 0.34, "height_A": -0.01, "nearest_neighbours_A": {"Mo": [2.25, 2.64, 2.99, 3.05], "Te": [2.79, 2.79, 3.08, 3.09]}}, {"hop": "a copy of another by symmetry", "top_eV": 0.46, "images_height_A": [0.01, -0.32, -0.53, -1.01, -1.03], "images_eV": [0.34, 0.33, 0.46, 0.36, 0.3], "images_cell_moment_muB": [1.0, 1.0, 1.0, 1.0, 1.0]}, {"minimum_eV": 0.3, "height_A": -1.03, "nearest_neighbours_A": {"Mo": [2.49, 2.61, 3.09, 3.3], "Te": [2.79, 2.87, 2.88, 2.89]}}, {"hop": "a copy of another by symmetry", "top_eV": 0.85, "images_height_A": [-1.03, -1.12, -1.5, -1.86, -1.69], "images_eV": [0.3, 0.61, 0.85, 0.65, 0.0], "images_cell_moment_muB": [1.0, 1.0, 1.0, 1.0, 1.0]}, {"minimum_eV": 0.0, "height_A": -1.69, "nearest_neighbours_A": {"Mo": [2.5, 2.51, 2.51]}}], "crosses_this_far_from_the_axis_A": 1.4, "higher_paths_tops_eV": [1.11, 1.11]}, "structures": {"about": "Cartesian positions in Å, from r²SCAN+rVV10, of the guest and of 24 of the sheet's atoms about its way.", "cell": [[15.928, 3.065, 0.0], [-10.619, 12.261, 0.0], [0.0, 0.0, 18.0]], "empty": ["Mo -1.38 0.81 0.00", "Mo -3.51 4.02 0.00", "Te -1.70 2.90 1.77", "Te -1.70 2.90 -1.77", "Mo 3.48 -2.01 0.00", "Mo 1.39 0.79 0.00", "Te 3.36 0.02 1.77", "Te 3.36 0.02 -1.77", "Mo 0.00 4.02 0.00", "Te 1.70 2.88 1.77", "Te 1.70 2.88 -1.77", "Te 0.00 6.09 1.79", "Te 0.00 6.09 -1.79", "Mo 5.24 1.03 0.00", "Mo 3.51 4.01 0.00", "Mo -3.48 -2.01 0.00", "Te -1.66 -2.92 1.77", "Te -1.66 -2.92 -1.77", "Mo -5.23 1.04 0.00", "Te -3.35 0.03 1.77", "Te -3.35 0.03 -1.77", "Mo -0.01 -1.60 0.00", "Te 1.65 -2.91 1.77", "Te 1.65 -2.91 -1.77"], "landing_from_above": ["Nb 0.00 0.14 1.70", "Mo -1.71 0.85 0.01", "Mo -3.51 4.03 0.00", "Te -1.72 2.93 1.80", "Te -1.72 2.95 -1.79", "Mo 3.54 -2.01 0.00", "Mo 1.71 0.85 0.01", "Te 3.50 -0.01 1.82", "Te 3.51 -0.04 -1.87", "Mo 0.01 4.03 0.00", "Te 1.73 2.94 1.80", "Te 1.73 2.95 -1.79", "Te 0.01 6.10 1.79", "Te 0.01 6.10 -1.77", "Mo 5.27 1.01 -0.01", "Mo 3.52 4.03 0.00", "Mo -3.54 -2.00 -0.01", "Te -1.72 -2.92 1.81", "Te -1.73 -2.93 -1.80", "Mo -5.28 1.02 -0.02", "Te -3.50 0.00 1.81", "Te -3.51 -0.03 -1.87", "Mo -0.01 -1.75 0.04", "Te 1.71 -2.92 1.80", "Te 1.71 -2.92 -1.79"], "top_of_the_path": ["Nb -0.44 1.04 1.47", "Mo -1.31 0.11 -0.62", "Mo -3.56 4.12 0.08", "Te -1.80 3.36 2.10", "Te -1.66 2.79 -1.38", "Mo 3.47 -1.99 -0.01", "Mo 1.64 1.10 0.08", "Te 3.46 0.03 1.79", "Te 3.39 0.03 -1.81", "Mo 0.12 4.11 0.22", "Te 1.80 3.01 2.03", "Te 1.71 3.06 -1.74", "Te 0.03 6.23 1.91", "Te 0.00 6.06 -1.68", "Mo 5.27 1.03 -0.01", "Mo 3.51 4.06 0.07", "Mo -3.52 -2.12 -0.14", "Te -1.78 -3.01 1.78", "Te -1.72 -3.06 -1.91", "Mo -5.30 1.05 -0.08", "Te -3.20 0.07 1.42", "Te -3.66 -0.10 -2.04", "Mo -0.12 -1.94 -0.03", "Te 1.69 -2.96 1.79", "Te 1.69 -2.98 -1.80"]}, "run_times": ["relaxation with r²SCAN+rVV10 in our DFT code (3 atoms): 9 s on 8 vCPUs (AMD EPYC).", "starting structures, relaxed by the learned potential PET-MAD-S 1.6 (61 atoms): 36 s on 4 vCPUs (AMD EPYC).", "r²SCAN+rVV10 relaxations in our DFT code, with searches for lower electronic states, 24 runs (61 to 62 atoms): 117 to 1,444 s each on 16 vCPUs (AMD EPYC, AMD EPYC 9755, Intel Xeon).", "a search for resting places and paths, by the learned potential PET-MAD-S 1.6 (62 atoms): 1,551 s on 8 vCPUs (AMD EPYC).", "r²SCAN+rVV10 climbing elastic band in our DFT code, with a search for lower electronic states at its top, 6 runs (62 atoms): 1,822 to 4,631 s each on 16 vCPUs (AMD EPYC, Intel Xeon).", "single points in our DFT code, with searches for lower electronic states, by r²SCAN+rVV10, rev-vdW-DF2, RPBE, 5 runs (1 to 62 atoms): 61 to 1,511 s each on 16 vCPUs (AMD EPYC, AMD EPYC 9755).", "HSE06+rVV10 single point in our DFT code, started from r²SCAN+rVV10's, with searches for lower electronic states, 2 runs (62 atoms): 59 to 83 s each on one H100.", "single points in our DFT code, with searches for lower electronic states, by r²SCAN+rVV10 (61 atoms): 1,278 s on 16 vCPUs (AMD EPYC 9755).", "HSE06+rVV10 single point in our DFT code, started from r²SCAN+rVV10's, with searches for lower electronic states, 2 runs (1 to 61 atoms): 25 to 58 s each on one H200.", "r²SCAN+rVV10 relaxation of the solid metal in our DFT code (1 atoms): 9 s on 8 vCPUs (AMD EPYC)."]}